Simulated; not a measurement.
{"formula": "BaPd2", "space_group": "Fd-3m", "property": "surface energy and work function", "of": {"face": "(1 1 1)", "terminations": ["Pd, with Ba at 0.58 Å beneath it as cut", "Ba, with 3 Pd at 1.73 Å beneath it as cut"]}, "method": {"name": "r²SCAN on a slab", "program": "dft", "known_error": "In our r²SCAN tests, work functions were 0.2 eV too low on average and up to 0.7 (37 faces of 16 crystals), and five elements' mean surface energies within 21% of measurement; compounds' are untested."}, "notes": ["Those differ slightly, which adds to the error of any difference between the runs, and can by itself fail a check.", "The surface stress is rough: in our test on one face of a metal, it went from 0.8 to 1.9 N/m with the mesh and the thickness.", "The cut breaks 32.4 Ba–Pd (3.32 Å), 10.8 Ba–Ba (3.47 Å) and 10.8 Pd–Pd (2.83 Å) bonds per nm², for the two new faces together.", "The slab's two sides differ, so its energy and stress are their means, and any pair of numbers is in the order of the terminations.", "The slab is bare and stoichiometric. A learned potential (PET-OMat) chose its cut and starting positions, from which r²SCAN relaxed it, with its middle held. A reconstruction may have been missed, and no other thickness was tried."], "values": {"mean_surface_energy_J_per_m2": 0.85, "work_function_eV": [2.4, 1.82], "mean_tensile_surface_stress_averaged_over_directions_N_per_m": 2.1, "outer_atoms_move_out_from_slab_middle_A": [{"Pd": -0.2}, {"Ba": -0.04}]}, "structure": {"origin_choice": 2, "cell": {"a": 8.013}, "sites": [["Ba", "8a", 0.125, 0.125, 0.125], ["Pd", "16d", 0.5, 0.5, 0.5]], "relaxed_in": "r²SCAN", "starting_structure": "a calculated one from the Materials Project", "slab": {"atoms": 18, "thickness_A": 13.9, "surface_cell": {"a": 5.67, "b": 5.67, "gamma": 120.0}}}, "ground_state": {"method": "r²SCAN", "program": "dft", "energy_above_hull_meV_per_atom": 0, "magnetic_order": "none"}, "notes_on_the_results": {"notes": ["Another cut of this face gives 0.83 J/m²."]}, "run_times": {"this_property": ["The learned potential PET-OMat, first guess at the structure, which DFT may not use (6 atoms): 9 s on 4 vCPUs (AMD EPYC).", "The learned potential PET-OMat, screening and relaxations of candidate slabs, 3 runs (at most 112 atoms): from 36 s (1 face) to 1.9 min (7 faces) on 16 vCPUs, summing to 3.4 min.", "r²SCAN relaxation in a fixed cell (18 atoms, 49 k-points, cell with vacuum, 4 steps): 74 s on 16 vCPUs (AMD EPYC).", "r²SCAN single point (18 atoms, 100 k-points, cell with vacuum): 40 s on 16 vCPUs (AMD EPYC).", "r²SCAN single point, 3 runs (6 atoms): from 61 s (1,500 k-points) to 1.8 min (1,610 k-points) on 4 vCPUs (AMD EPYC), summing to 4.0 min.", "r²SCAN single point, 9 runs: from 25 s (12 atoms, 833 k-points) to 92 s (48 atoms, 50 k-points, cell with vacuum) on 16 vCPUs (AMD EPYC), summing to 9.1 min.", "r²SCAN relaxation in a fixed cell, 6 runs (cell with vacuum): from 45 s (24 atoms, 49 k-points, 4 steps) to 1.7 min (48 atoms, 28 k-points, 4 steps) on 16 vCPUs (AMD EPYC), summing to 6.5 min.", "Together these used 5.9 vCPU-hours.", "These runs were for 7 cuts of its faces together."]}}